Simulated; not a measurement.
{"formula": "Sc2CuAl", "space_group": "Amm2", "property": "relaxed structure and formation energy", "method": {"name": "r²SCAN", "program": "dft", "known_error": "On alloys and other crystals with few anions or none in our tests, it missed measured formation enthalpies by 0.05 eV per atom and volumes by 1.5% on average. Its competing phases and elements may have used any of our builds. Put on one zero, their energies agreed within 0.13 meV per atom in nine of ten, but about one magnetic run in fifty ended in another state."}, "notes": ["A learned potential took the relaxation's first steps, and DFT finished it. No distortion of lower symmetry was looked for, except any that an order of spins or orbitals brings, so the crystal may be unstable against one.", "The hull is built from a list of measured and predicted phases of these elements, in the same method. Most of those were relaxed by a learned potential and then loosely by DFT, which in a few left the potential's cell as it was.", "In our tests the cohesive energies of 22 transition metals missed by 0.4 eV per atom on average, and a compound carries its elements' errors in proportion.", "The states at the Fermi level are averaged over about 0.1 eV.", "A label such as Sc1 counts that element's sites, in the structure's order.", "The formation energy is relative to hcp Sc (ferromagnetic in r²SCAN, unlike the real metal; the moments lower that metal by about 40 meV per Sc atom), fcc Cu and fcc Al."], "caution": "Some of these results are doubtful; see the notes after them.", "structure": {"cell": {"a": 4.254, "b": 3.356, "c": 10.655}, "sites": [["Sc", "2a", 0, 0, 0], ["Sc", "2b", 0.5, 0, 0.3115], ["Cu", "2a", 0, 0, 0.725], ["Al", "2b", 0.5, 0, 0.5904]], "relaxed_in": "r²SCAN", "before_relaxation": {"source": "a calculated one from the Alexandria database", "space_group": "Amm2", "cell": {"a": 4.299, "b": 3.354, "c": 10.646}, "sites": [["Sc", "2a", 0, 0, 0], ["Sc", "2b", 0.5, 0, 0.313], ["Cu", "2a", 0, 0, 0.7267], ["Al", "2b", 0.5, 0, 0.5893]]}}, "values": {"formation_energy_eV_per_atom": -0.319, "energy_above_hull_meV_per_atom": 74, "cohesive_energy_eV_per_atom": 4.2, "band_gap_eV": 0.0, "states_at_fermi_level_per_eV_per_atom": 0.72, "unenhanced_sommerfeld_coefficient_mJ_per_K2_per_mol_of_atoms": 1.69, "density_g_per_cm3": 3.94, "volume_Å3_per_atom": 19.02, "magnetic_order": "ferromagnetic", "kind_of_order_is_decided_in_this_method": false, "net_moment_μB_per_formula_unit": 0.54, "dimensions_of_bonding": 3, "is_polar": true, "nearest_neighbours_Å": {"Cu–Al": 2.57, "Sc–Cu": 2.86, "Sc–Al": 2.88}, "neighbours": {"Sc1": "4 Al at 2.88 Å, 3 Cu at 2.93 Å and 6 Sc (2 at 3.36 and 4 at 3.37 Å)", "Sc2": "4 Cu at 2.86 Å, 3 Al (2 at 2.89 and 1 at 2.97 Å) and 6 Sc (2 at 3.36 and 4 at 3.37 Å)", "Cu": "2 Al at 2.57 Å (112° apart) and 7 Sc (4 at 2.86 and 3 at 2.93 Å)", "Al": "2 Cu at 2.57 Å (112° apart) and 7 Sc (4 at 2.88, 2 at 2.89 and 1 at 2.97 Å)"}, "shortest_distances_of_other_pairs_Å": {"Cu–Cu": 3.36, "Al–Al": 3.36}, "lowest_mixture_of_other_formulas": [{"formula": "Sc2Al", "space_group": "P6_3/mmc", "share_of_atoms": 0.375, "formation_energy_eV_per_atom": -0.376, "structure_is_from": "the Materials Project"}, {"formula": "ScCuAl", "space_group": "P-62m", "share_of_atoms": 0.375, "formation_energy_eV_per_atom": -0.493, "structure_is_by_analogy": true}, {"formula": "ScCu", "space_group": "Pm-3m", "share_of_atoms": 0.25, "formation_energy_eV_per_atom": -0.27, "structure_is_from": "the Materials Project"}], "energy_above_that_mixture_meV_per_atom": 74}, "notes_on_the_results": {"notes": ["Another structure of this formula, one from Alexandria in space group P4/mmm, lies 61 meV per atom below the crystal. That structure has a formation energy of −0.380 eV per atom and 18.2 Å³ per atom, and is listed with 4 atoms in its primitive cell. On its own mesh of k-points, that structure's gap is zero in r²SCAN.", "The magnetic order is undecided, since the lowest states are too close to rank with confidence. DFT often gives a metal weak moments that the real one lacks, so this one's may not be real."]}, "run_times": {"relaxation_and_ground_state": ["The learned potential PET-MAD, first guess at the structure, which DFT may not use (4 atoms): 13 s on 4 vCPUs (AMD EPYC).", "r²SCAN single point, 10 runs: from 9 s (4 atoms, 432 k-points, light settings) to 66 s (8 atoms, 240 k-points, spin-polarised, light settings) on 4 vCPUs (Intel Xeon), summing to 5.5 min.", "r²SCAN single point (8 atoms, 270 k-points, spin-polarised, light settings): 20 s on 16 vCPUs (Intel Xeon).", "r²SCAN relaxation, 3 runs (4 atoms): from 29 s (480 k-points, spin-polarised, 5 steps) to 64 s (3,000 k-points, spin-polarised, 6 steps) on 16 vCPUs (Intel Xeon), summing to 2.2 min.", "r²SCAN single point with band energies (4 atoms, 3,000 k-points, bands at 428 k-points, spin-polarised): 40 s on 16 vCPUs (Intel Xeon).", "Together these used 74 vCPU-minutes."]}}